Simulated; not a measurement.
{"formula": "MgRh14Cu", "space_group": "P4/mmm", "property": "magnetic ground state among collinear orders", "method": {"name": "r²SCAN", "program": "dft", "known_error": "On metals with no moment on V to Ni or in an f shell in our tests, it told rightly whether a magnet has a net moment or is an antiferromagnet in 4 of 7, gave moments to 7 of 18 that have no magnetic order, and made weak magnets' moments several times too large. Its competing phases and elements may have used any of our builds. Put on one zero, their energies agreed within 0.13 meV per atom in nine of ten, but about one magnetic run in fifty ended in another state."}, "notes": ["The moments are spins alone, and a site's is that within a sphere whose radius is about 0.4 of its atom's shortest bond.", "A label such as Rh1 counts that element's sites, in the structure's order."], "caution": "Some of these results are doubtful; see the notes after them.", "structure": {"cell": {"a": 5.371, "c": 7.618}, "sites": [["Mg", "1a", 0, 0, 0], ["Rh", "1b", 0, 0, 0.5], ["Rh", "1d", 0.5, 0.5, 0.5], ["Rh", "2e", 0, 0.5, 0.5], ["Rh", "2f", 0, 0.5, 0], ["Rh", "8r", 0.2519, 0.2519, 0.2533], ["Cu", "1c", 0.5, 0.5, 0]], "relaxed_in": "r²SCAN", "starting_structure": "a calculated one from the Alexandria database"}, "values": {"magnetic_order": "ferromagnetic", "kind_of_order_is_decided_in_this_method": false, "net_moment_μB_per_formula_unit": 0.7, "magnetisation_T": 0.037, "site_moments_μB": {"Rh1": 0.05, "Rh2": 0.05, "Rh3": 0.07, "Rh4": 0.08, "Rh5": 0.03, "Cu": 0.06}, "spin_polarisation_at_fermi_level_percent": -6, "list_of_orders": [{"order": "parallel spins", "energy_meV_per_magnetic_atom": 0}, {"order": "no moments", "energy_meV_per_magnetic_atom": 0.2}]}, "ground_state": {"method": "r²SCAN", "program": "dft", "energy_above_hull_meV_per_atom": 45}, "notes_on_the_results": {"notes": ["By their coarse meshes of k-points, the list's energies can be several meV off.", "The polarisation is averaged over about 0.1 eV, and is negative since it favours the minority spin.", "The magnetic order is undecided, since the lowest states are too close to rank with confidence. One of them has no moments, and the values are for another. DFT often gives a metal weak moments that the real one lacks, so this one's may not be real.", "This is the lowest state found from 11 collinear starts. The list's distances and energies, per magnetic atom, are from rougher runs with fewer k-points, on the structure relaxed from parallel spins. With the two compared states relaxed and with the full k-points, the best other state lies 0.3 meV per magnetic atom higher. The atoms that count as magnetic here are 3/7 of the Rh and all of the Cu."]}}